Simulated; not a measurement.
{"material": "amorphous SiO₂/largely crystalline HfO₂ with an oxide layer of 75% Sn and 25% Ge", "family": "dipole layers between amorphous silica and largely crystalline hafnia", "design": {"dopant": "Sn", "codopant": "Ge", "share": 25}, "added_cations_1e14_per_cm2": {"Ge": 1.81, "Sn": 5.44}, "method": "Learned potentials made this structure. NEP89 quenched the two films, and PET-MAD relaxed them, and then, with every mass set to 25 u, melted the middle of the stack at 5000 K, held it at 3200 K for 4.5 ps, cooled it to 1400 K in 9 ps and then to 100 K, and relaxed it. r²SCAN at 500 eV (PAW, Γ point, dipole correction) then relaxed it for up to 12 steps, towards 0.12 eV/Å. Atoms tagged 0 stayed where the potentials put them, and those tagged 2 moved as one body. The undoped stacks' and crystalline oxides' values were calculated beforehand in the DFT code, with the same PAW files. A threshold shift is the vacuum step of a blank, which is the same stack with a layer of HfO₂, less this stack's.", "check_against_measurements": "This method missed its check: for six elements, differences between mean shifts were 0.32 V off, where 0.25 was allowed and predicting no change gives 0.44. That supports a large change's direction, and not its size. The other quantities are unchecked. No measured shift was compared for Ge. No measured shift was compared for Sn.", "limits": "There is no silicon channel, gate metal or fixed charge, and the layer was put at the interface by hand. The potentials have no explicit long-range electrostatics. PET-MAD's energies favour large dipoles more than r²SCAN's do, so it probably exaggerates differences between layers. The slab's free faces can set its gap. The melt's height is fixed by an assumed volume for each oxide, which the added thickness mostly repeats.", "note": "This is one small glass. Its step scatters from glass to glass by 0.6 to 1.2 V, depending on the layer, so only the mean of many is a prediction. A state's shares are as the DFT code divides it among the atoms, and another division would give other shares.", "zero_of_the_shifts": "The blank only adds HfO₂ to HfO₂, which should shift nothing, yet its vacuum step lies 0.26 ± 0.05 V from that of the stack with no layer, for an unknown cause. So the zero of these shifts is unsure by about that much, and those from the blank were mostly more negative than the measured ones.", "threshold_shift_of_all_cells_V": {"mean": 0.03, "standard_error": 0.074, "cells": 123, "mean_from_the_stack_with_no_layer": 0.295}, "r2SCAN": {"vacuum_step_hafnia_less_silica_eV": -1.683, "slab_gap_eV": 2.426, "highest_filled_state_shares": {"O": 0.96, "Si": 0.0, "Hf": 0.03, "Ge": 0.0, "Sn": 0.01}, "lowest_empty_state_shares": {"O": 0.58, "Si": 0.02, "Hf": 0.05, "Ge": 0.02, "Sn": 0.33}, "threshold_shift_V": 0.407, "largest_force_left_eV_per_angstrom": 0.106, "dopants": {"Ge": {"effective_coordination_number": 4.31, "oxygen_bond_angstrom": 1.804, "share_of_its_oxygens_on_Si": 0.14, "share_of_its_oxygens_on_Hf": 0.71}, "Sn": {"effective_coordination_number": 4.68, "oxygen_bond_angstrom": 2.008, "share_of_its_oxygens_on_Si": 0.23, "share_of_its_oxygens_on_Hf": 0.59}}, "Si_O_Si_bridges": 45, "oxygens_on_one_Si": 6, "O_O_bonds": 0}, "structure_from_the_learned_potentials": {"cell_angstrom": [10.5, 10.5, 29.0], "elements": "O O O O O O Si O Si Si Si O O O O O Si Si Si O O O O O O Si Si Si O O O Si O O O O Si O O O O Si O O O O Si Si O O Si Si O O Si O O O O O Si Si Si Si O O O Si O O O Si O O Hf O O Hf Hf Hf O O O Hf O O O O Hf O O O Hf O O Hf O O O O Hf O Hf O O Hf O O O O O O Hf Hf Hf O Hf Hf O O O Hf Hf O Hf O O O Hf O Hf O O O O O O O O Hf Hf O O Hf Ge Sn O O Sn Sn O O O O Sn Ge Sn O O Sn O O O O O O O O", "tags": "010001100100101110101101100111011110100001101111011100001100000110101010222211121121122122122121222111221222211122111111122211121211212121222211111111111111111111111111", "positions_angstrom": [[2.609, 7.785, 8.211], [0.403, 5.448, 12.735], [5.663, 5.964, 8.428], [4.306, 8.141, 6.263], [8.296, 1.01, 6.1], [7.391, 5.61, 14.343], [9.259, 1.257, 9.586], [8.242, 5.737, 7.423], [5.286, 4.387, 8.362], [1.395, 5.623, 11.395], [10.488, 8.053, 6.377], [6.395, 3.799, 7.353], [5.662, 1.472, 15.141], [2.153, 3.563, 5.643], [5.885, 3.831, 9.745], [0.908, 9.129, 10.07], [4.972, 3.674, 12.213], [8.825, 5.439, 5.937], [1.241, 7.854, 9.122], [3.838, 4.085, 7.7], [4.549, 1.602, 9.35], [4.928, 5.232, 11.664], [0.274, 1.742, 5.933], [7.928, 2.204, 9.958], [6.792, 8.237, 14.658], [6.728, 1.001, 6.43], [0.624, 3.317, 6.177], [4.669, 9.672, 11.534], [7.662, 7.14, 9.642], [9.181, 10.422, 10.527], [6.477, 1.127, 8.058], [5.537, 0.379, 9.123], [2.693, 6.182, 12.194], [5.898, 10.189, 10.557], [8.174, 4.948, 10.861], [6.797, 8.0, 7.447], [1.028, 3.203, 9.318], [1.538, 8.068, 5.859], [9.853, 0.628, 8.127], [2.889, 5.972, 6.188], [6.051, 10.086, 6.006], [4.252, 6.626, 12.169], [2.176, 2.07, 9.465], [4.785, 4.361, 5.283], [3.383, 0.147, 11.131], [3.786, 2.797, 11.513], [3.393, 1.646, 10.446], [10.127, 9.198, 11.09], [9.567, 6.902, 5.639], [1.433, 4.277, 10.485], [6.589, 6.861, 13.764], [8.16, 6.633, 11.068], [9.976, 4.324, 5.607], [4.895, 9.647, 8.328], [7.15, 6.618, 8.24], [6.222, 2.207, 5.446], [2.174, 7.204, 14.955], [1.122, 6.64, 10.172], [7.487, 4.775, 5.174], [0.604, 3.731, 7.732], [3.409, 4.463, 6.166], [5.507, 8.925, 7.009], [6.265, 3.812, 5.732], [7.25, 3.553, 10.609], [4.353, 8.052, 11.351], [0.049, 7.833, 8.029], [10.288, 2.429, 9.963], [2.859, 7.511, 6.628], [9.41, 7.714, 11.289], [9.984, 9.557, 6.028], [0.21, 9.643, 12.534], [9.77, 0.587, 6.521], [8.811, 3.651, 21.812], [1.818, 8.902, 21.819], [7.062, 10.316, 22.297], [3.562, 1.256, 23.826], [10.402, 10.132, 20.139], [5.286, 9.265, 19.71], [3.342, 0.813, 18.095], [5.313, 2.403, 23.4], [10.073, 2.29, 19.789], [4.548, 7.202, 17.335], [3.567, 8.947, 23.777], [7.648, 1.619, 15.72], [3.747, 7.745, 19.753], [1.815, 6.18, 22.009], [7.064, 6.507, 23.821], [2.24, 9.625, 17.909], [7.063, 5.066, 22.296], [1.814, 3.652, 21.815], [7.371, 2.342, 19.434], [5.317, 3.649, 21.813], [3.563, 10.315, 22.301], [9.466, 4.074, 17.737], [8.813, 8.9, 21.815], [8.667, 3.944, 19.646], [0.065, 6.506, 23.824], [5.312, 0.929, 22.012], [7.064, 1.257, 23.822], [3.777, 9.712, 15.833], [0.082, 2.406, 16.474], [5.343, 4.395, 18.191], [8.813, 2.404, 23.397], [3.565, 3.698, 23.771], [1.673, 7.215, 17.909], [1.816, 7.651, 23.401], [1.814, 0.93, 22.011], [0.063, 1.258, 23.824], [3.566, 6.505, 23.822], [3.498, 2.327, 19.532], [8.738, 9.072, 18.227], [3.921, 4.948, 20.218], [0.064, 10.317, 22.3], [3.564, 5.066, 22.295], [8.623, 7.958, 19.854], [8.32, 0.75, 14.109], [5.381, 3.293, 19.746], [1.499, 3.079, 19.708], [7.231, 10.102, 20.189], [9.702, 8.674, 15.323], [3.404, 10.209, 20.165], [5.314, 7.652, 23.397], [1.814, 2.403, 23.399], [0.063, 8.948, 23.775], [5.047, 6.229, 18.994], [4.072, 4.768, 15.898], [6.507, 7.596, 19.561], [8.814, 0.927, 22.009], [1.885, 8.607, 19.648], [5.312, 8.9, 21.813], [0.202, 5.925, 18.363], [6.879, 4.797, 20.246], [5.314, 6.178, 22.007], [7.006, 10.135, 16.282], [7.061, 8.949, 23.772], [9.063, 3.2, 15.337], [7.064, 3.7, 23.773], [1.923, 4.495, 18.205], [0.061, 3.699, 23.771], [0.064, 5.067, 22.297], [8.814, 7.652, 23.4], [8.815, 6.179, 22.01], [5.162, 0.138, 18.285], [8.86, 0.671, 19.269], [2.812, 3.983, 16.758], [2.95, 8.053, 16.584], [4.63, 3.562, 13.771], [8.8, 6.09, 19.106], [5.492, 9.917, 14.917], [0.918, 5.766, 14.637], [6.515, 3.156, 12.013], [10.087, 5.972, 16.105], [5.091, 9.971, 13.038], [3.705, 2.408, 16.628], [10.001, 10.255, 14.218], [5.015, 3.221, 15.434], [8.063, 8.414, 16.386], [7.14, 7.046, 12.245], [0.6, 1.046, 15.188], [8.21, 4.952, 16.054], [6.672, 3.486, 16.074], [1.405, 3.955, 15.615], [4.953, 6.846, 13.628], [9.028, 1.248, 17.275], [0.236, 4.727, 20.109], [0.17, 7.472, 19.841], [7.485, 6.612, 16.921], [1.443, 1.935, 17.955]]}, "structure_after_r2SCAN": {"cell_angstrom": [10.5, 10.5, 29.0], "elements": "O O O O O O Si O Si Si Si O O O O O Si Si Si O O O O O O Si Si Si O O O Si O O O O Si O O O O Si O O O O Si Si O O Si Si O O Si O O O O O Si Si Si Si O O O Si O O O Si O O Hf O O Hf Hf Hf O O O Hf O O O O Hf O O O Hf O O Hf O O O O Hf O Hf O O Hf O O O O O O Hf Hf Hf O Hf Hf O O O Hf Hf O Hf O O O Hf O Hf O O O O O O O O Hf Hf O O Hf Ge Sn O O Sn Sn O O O O Sn Ge Sn O O Sn O O O O O O O O", "tags": "010001100100101110101101100111011110100001101111011100001100000110101010222211121121122122122121222111221222211122111111122211121211212121222211111111111111111111111111", "positions_angstrom": [[2.609, 7.785, 8.211], [0.299, 5.517, 12.677], [5.663, 5.964, 8.428], [4.306, 8.141, 6.263], [8.296, 1.01, 6.1], [7.388, 5.782, 14.148], [9.24, 1.254, 9.582], [8.242, 5.737, 7.423], [5.286, 4.387, 8.362], [1.324, 5.638, 11.369], [10.488, 8.053, 6.377], [6.395, 3.799, 7.353], [5.507, 1.663, 14.916], [2.153, 3.563, 5.643], [5.879, 3.81, 9.739], [0.897, 9.137, 10.051], [4.891, 3.757, 12.109], [8.825, 5.439, 5.937], [1.242, 7.866, 9.107], [3.838, 4.085, 7.7], [4.515, 1.618, 9.276], [4.816, 5.288, 11.483], [0.274, 1.742, 5.933], [7.921, 2.219, 9.992], [6.612, 8.383, 14.507], [6.728, 1.001, 6.43], [0.624, 3.317, 6.177], [4.525, 9.69, 11.453], [7.734, 7.162, 9.595], [9.144, 10.411, 10.502], [6.477, 1.127, 8.058], [5.51, 0.397, 9.109], [2.606, 6.178, 12.215], [5.814, 10.235, 10.57], [8.132, 4.982, 10.877], [6.797, 8.0, 7.447], [0.987, 3.217, 9.302], [1.538, 8.068, 5.859], [9.853, 0.628, 8.127], [2.889, 5.972, 6.188], [6.051, 10.086, 6.006], [4.153, 6.653, 12.076], [2.15, 2.111, 9.384], [4.785, 4.361, 5.283], [3.266, 0.161, 10.997], [3.756, 2.792, 11.45], [3.348, 1.67, 10.361], [10.112, 9.201, 11.06], [9.567, 6.902, 5.639], [1.369, 4.285, 10.478], [6.498, 6.998, 13.619], [8.141, 6.671, 11.05], [9.976, 4.324, 5.607], [4.895, 9.647, 8.328], [7.15, 6.618, 8.24], [6.222, 2.207, 5.446], [2.142, 7.348, 14.891], [1.12, 6.649, 10.14], [7.487, 4.775, 5.174], [0.604, 3.731, 7.732], [3.409, 4.463, 6.166], [5.507, 8.925, 7.009], [6.265, 3.812, 5.732], [7.232, 3.57, 10.63], [4.215, 8.075, 11.256], [0.049, 7.833, 8.029], [10.278, 2.411, 9.968], [2.859, 7.511, 6.628], [9.41, 7.718, 11.309], [9.984, 9.557, 6.028], [0.214, 9.679, 12.483], [9.77, 0.587, 6.521], [8.544, 3.71, 21.581], [1.551, 8.962, 21.588], [6.794, 10.375, 22.066], [3.294, 1.316, 23.595], [9.995, 10.197, 19.94], [5.09, 9.278, 19.376], [3.101, 0.837, 17.86], [5.046, 2.462, 23.169], [9.797, 2.377, 19.537], [4.66, 7.832, 17.585], [3.299, 9.007, 23.546], [7.515, 1.796, 15.456], [3.568, 7.665, 19.8], [1.547, 6.24, 21.778], [6.797, 6.566, 23.59], [2.047, 9.592, 17.742], [6.796, 5.125, 22.065], [1.546, 3.712, 21.584], [7.108, 2.476, 19.186], [5.049, 3.708, 21.582], [3.295, 10.374, 22.069], [9.265, 4.192, 17.522], [8.546, 8.959, 21.584], [8.426, 4.064, 19.414], [-0.203, 6.566, 23.592], [5.044, 0.988, 21.78], [6.796, 1.317, 23.591], [3.641, 9.88, 15.787], [-0.061, 2.521, 16.284], [5.024, 4.512, 18.026], [8.545, 2.463, 23.166], [3.297, 3.757, 23.54], [1.746, 7.085, 17.792], [1.548, 7.711, 23.17], [1.546, 0.989, 21.78], [-0.205, 1.317, 23.593], [3.298, 6.564, 23.591], [3.233, 2.356, 19.331], [8.467, 9.212, 18.006], [3.663, 4.951, 20.033], [-0.204, 10.376, 22.069], [3.296, 5.125, 22.064], [8.464, 8.088, 19.643], [8.213, 0.858, 13.89], [5.094, 3.287, 19.51], [1.239, 3.086, 19.523], [6.946, 10.216, 19.956], [9.533, 8.785, 15.166], [3.191, 10.204, 19.911], [5.047, 7.712, 23.166], [1.546, 2.462, 23.168], [-0.205, 9.008, 23.544], [4.956, 6.25, 19.074], [3.904, 4.987, 15.794], [6.415, 7.655, 19.572], [8.546, 0.986, 21.778], [1.809, 8.538, 19.49], [5.044, 8.96, 21.581], [0.044, 5.997, 18.168], [6.572, 4.919, 19.991], [5.047, 6.237, 21.776], [6.852, 10.323, 16.102], [6.794, 9.008, 23.541], [8.932, 3.339, 15.119], [6.796, 3.759, 23.542], [1.653, 4.47, 18.033], [-0.207, 3.759, 23.539], [-0.204, 5.127, 22.066], [8.547, 7.712, 23.169], [8.547, 6.238, 21.778], [4.969, 0.37, 18.147], [8.554, 0.768, 19.013], [2.678, 4.124, 16.638], [2.948, 8.132, 16.528], [4.475, 3.809, 13.658], [8.626, 6.182, 18.912], [5.322, 10.116, 14.813], [0.885, 5.91, 14.534], [6.448, 3.236, 12.029], [10.01, 6.108, 15.969], [4.811, 9.981, 12.984], [3.549, 2.557, 16.452], [9.879, 10.359, 14.076], [4.865, 3.411, 15.304], [7.87, 8.549, 16.187], [7.026, 7.188, 12.094], [0.471, 1.166, 15.015], [8.108, 5.094, 15.87], [6.533, 3.665, 15.908], [1.302, 4.078, 15.446], [4.875, 6.856, 13.515], [8.836, 1.4, 17.024], [-0.008, 4.778, 19.904], [0.009, 7.57, 19.552], [7.336, 6.731, 16.717], [1.223, 1.916, 17.773]]}, "run_times": ["melt and quench of 2 cells with the learned potential PET-MAD, 64 runs (168 atoms): 3,478 to 8,667 s each on 4 vCPUs (AMD EPYC).", "r²SCAN relaxation, 128 runs (168 atoms): 98 to 833 s each on 16 vCPUs (AMD EPYC, Intel Xeon).", "HSE06 single point, 4 runs (168 atoms): 520 to 907 s each on 16 vCPUs (AMD EPYC, Intel Xeon)."]}